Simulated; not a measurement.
{"formula": "DyAu2In", "space_group": "Fm-3m", "property": "Mössbauer parameters", "of": {"nucleus": "197Au"}, "method": {"name": "r²SCAN", "program": "our DFT code", "known_error": "In our tests on ten salts, and no alloy, its splittings missed the measured ones by 0.4 mm/s on average, and by as much where they were small."}, "notes": ["The parameters are for atoms at rest. They are calculated with harder PAW data than usual. Velocities are for the γ ray of 77.3 keV.", "The line was fitted to shifts from −1.47 to +2.45 mm/s, so one outside that range may be further off.", "The values leave out spin–orbit coupling.", "The remaining notes are on the crystal's structure and ground state.", "Dy is calculated as trivalent, with its 4f electrons held in the core, so their moment and levels are left out. Its PAW file is pslibrary's, regenerated with an added f projector that was set by agreement with VASP.", "The ground state's values with spin–orbit coupling are our DFT code's without it, plus the changes that VASP finds in r²SCAN, since our DFT code can't add it with our PAW files that hold 4f electrons in the core."], "structure": {"cell": {"a": 6.932}, "sites": [["Dy", "4a", 0, 0, 0], ["Au", "8c", 0.25, 0.25, 0.25], ["In", "4b", 0.5, 0.5, 0.5]], "relaxed_in": "r²SCAN", "starting_structure": "a measured one from the Crystallography Open Database"}, "values": {"sites": {"Au": {"isomer_shift_mm_per_s": null, "quadrupole_splitting_mm_per_s": 0}}}, "ground_state": {"method": "r²SCAN", "program": "our DFT code", "energy_above_hull_meV_per_atom": 0, "magnetic_order_without_4f_moments": "none"}, "notes_on_the_results": {"notes": ["At Au the isomer shift comes out as +4.80 mm/s.", "By Löwdin's projections, Au's d orbitals hold 9.63 electrons. These counts move charge from anions to cations, so they compare only between sites with like neighbours, and to about 0.03 electron.", "The isomer shift is against a source in Pt, from the density at the nucleus by a straight line that is fitted to the measured shifts of 12 sites. It misses those by nearly a fifth of their range, so the shift isn't given as a value. Any hyperfine field from the 4f moments of Dy is left out."]}, "run_times": {"this_property": ["Our DFT code, r²SCAN single point with electric field gradients, 2 runs (4 atoms, 800 eV cutoff): 21 s (17×17×17 k-mesh) and 37 s (23×23×23 k-mesh) on 4 vCPUs (AMD EPYC).", "Our DFT code, r²SCAN single point (4 atoms, 14×14×14 k-mesh): 11 s on 4 vCPUs (AMD EPYC).", "Together these used 4.6 vCPU-minutes."]}}